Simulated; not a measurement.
{"material": "amorphous SiO₂/largely crystalline HfO₂ with an oxide layer of 75% Ge and 25% Al", "family": "dipole layers between amorphous silica and largely crystalline hafnia", "design": {"dopant": "Ge", "codopant": "Al", "share": 25}, "added_cations_1e14_per_cm2": {"Al": 1.81, "Ge": 5.44}, "method": "Learned potentials made this structure. NEP89 quenched the two films, and PET-MAD relaxed them, and then, with every mass set to 25 u, melted the middle of the stack at 5000 K, held it at 3200 K for 4.5 ps, cooled it to 1400 K in 9 ps and then to 100 K, and relaxed it. r²SCAN at 500 eV (PAW, Γ point, dipole correction) then relaxed it for up to 12 steps, towards 0.12 eV/Å. Atoms tagged 0 stayed where the potentials put them, and those tagged 2 moved as one body. The undoped stacks' and crystalline oxides' values were calculated beforehand in the DFT code, with the same PAW files. A threshold shift is the vacuum step of a blank, which is the same stack with a layer of HfO₂, less this stack's.", "check_against_measurements": "This method missed its check: for six elements, differences between mean shifts were 0.32 V off, where 0.25 was allowed and predicting no change gives 0.44. That supports a large change's direction, and not its size. The other quantities are unchecked. Measured with Al alone, in other stacks: +40 mV for each 10¹⁴/cm² (Suarez-Segovia et al., IEEE Electron Device Letters), and +0.12 V for 0.56 nm of its oxide (Zheng et al., IEEE Transactions on Electron Devices, 2022). No measured shift was compared for Ge.", "limits": "There is no silicon channel, gate metal or fixed charge, and the layer was put at the interface by hand. The potentials have no explicit long-range electrostatics. PET-MAD's energies favour large dipoles more than r²SCAN's do, so it probably exaggerates differences between layers. The slab's free faces can set its gap. The melt's height is fixed by an assumed volume for each oxide, which the added thickness mostly repeats.", "note": "This is one small glass. Its step scatters from glass to glass by 0.6 to 1.2 V, depending on the layer, so only the mean of many is a prediction. A state's shares are as the DFT code divides it among the atoms, and another division would give other shares.", "zero_of_the_shifts": "The blank only adds HfO₂ to HfO₂, which should shift nothing, yet its vacuum step lies 0.26 ± 0.05 V from that of the stack with no layer, for an unknown cause. So the zero of these shifts is unsure by about that much, and those from the blank were mostly more negative than the measured ones.", "threshold_shift_of_all_cells_V": {"mean": 0.017, "standard_error": 0.077, "cells": 126, "mean_from_the_stack_with_no_layer": 0.277}, "r2SCAN": {"vacuum_step_hafnia_less_silica_eV": -2.198, "slab_gap_eV": 3.533, "highest_filled_state_shares": {"Si": 0.02, "O": 0.96, "Hf": 0.0, "Ge": 0.0, "Al": 0.01}, "lowest_empty_state_shares": {"Si": 0.0, "O": 0.5, "Hf": 0.31, "Ge": 0.2, "Al": 0.0}, "threshold_shift_V": 1.236, "largest_force_left_eV_per_angstrom": 0.067, "dopants": {"Al": {"effective_coordination_number": 3.86, "oxygen_bond_angstrom": 1.754, "share_of_its_oxygens_on_Si": 0.38, "share_of_its_oxygens_on_Hf": 0.62}, "Ge": {"effective_coordination_number": 4.19, "oxygen_bond_angstrom": 1.777, "share_of_its_oxygens_on_Si": 0.21, "share_of_its_oxygens_on_Hf": 0.71}}, "Si_O_Si_bridges": 40, "oxygens_on_one_Si": 16, "O_O_bonds": 0}, "structure_from_the_learned_potentials": {"cell_angstrom": [10.5, 10.5, 29.0], "elements": "Si O Si O O Si Si O Si O O O O Si O Si O O O O Si O Si O O Si Si Si O O O O Si O O Si O O O Si O O O Si O Si O O O O O O O Si Si O O O O O O O Si Si Si O Si O O Si O O Hf Hf Hf Hf Hf O O O Hf Hf O Hf Hf O O O O O O Hf O O O O O O Hf Hf O Hf O O O O O O Hf O O O Hf O Hf O Hf Hf O O O O O Hf O Hf O O O O O Hf Hf O Hf Hf O O O O O O O O O O O Ge Ge O Al Al Ge Ge O O Ge O O O O Ge O O O O O", "tags": "11110010100100000000010111100001010100101010001010110011000111111111001122212222211122112112121211111212111212122212112122121212122112212111212211111111111111111111111", "positions_angstrom": [[7.35, 4.837, 9.106], [5.299, 5.978, 11.393], [2.686, 1.533, 10.897], [1.86, 2.749, 11.671], [0.617, 8.298, 5.789], [5.634, 7.336, 8.47], [5.58, 2.998, 13.984], [6.863, 6.361, 8.919], [7.253, 10.036, 11.72], [8.092, 10.269, 7.865], [0.619, 5.64, 5.925], [4.718, 7.946, 9.606], [3.835, 1.949, 5.299], [0.667, 4.243, 6.755], [4.625, 6.351, 7.644], [8.202, 0.136, 6.271], [4.425, 3.103, 7.54], [7.179, 9.641, 5.459], [0.771, 4.534, 8.353], [8.822, 2.155, 8.499], [4.677, 1.736, 8.379], [6.491, 4.039, 10.251], [8.435, 2.931, 7.133], [2.289, 8.733, 9.79], [6.142, 7.448, 13.656], [0.06, 6.876, 14.089], [6.07, 4.616, 11.707], [1.352, 7.004, 6.385], [7.817, 1.752, 6.148], [5.42, 7.312, 5.297], [9.778, 3.491, 6.433], [10.327, 9.14, 10.389], [3.579, 0.453, 5.942], [7.153, 2.794, 14.064], [2.006, 3.444, 6.322], [3.298, 7.614, 10.302], [9.753, 10.49, 5.79], [1.272, 7.04, 8.018], [0.829, 5.402, 14.362], [5.799, 8.831, 5.864], [3.69, 7.89, 11.877], [2.869, 7.014, 5.836], [5.182, 3.498, 12.5], [7.788, 0.97, 8.914], [6.238, 1.427, 8.703], [0.658, 9.84, 6.287], [8.819, 4.895, 9.742], [2.009, 0.063, 5.732], [0.422, 6.241, 10.327], [0.725, 9.852, 7.896], [7.791, 0.454, 10.457], [6.219, 0.211, 12.751], [3.978, 0.544, 7.52], [3.627, 3.347, 6.144], [9.665, 8.402, 11.678], [1.52, 0.682, 10.095], [5.976, 8.555, 7.457], [4.214, 4.76, 5.546], [7.401, 4.099, 7.656], [0.26, 7.754, 12.725], [8.65, 9.463, 12.385], [3.801, 1.943, 9.751], [9.548, 5.688, 10.933], [1.372, 5.875, 9.12], [8.551, 2.418, 14.783], [8.963, 6.703, 14.329], [1.071, 9.745, 9.51], [8.767, 7.072, 11.299], [4.566, 9.791, 5.381], [4.319, 6.324, 6.041], [2.665, 9.252, 16.886], [2.824, 6.107, 9.837], [6.892, 4.413, 22.171], [9.479, 2.66, 23.269], [4.229, 9.662, 23.262], [8.026, 4.537, 17.405], [9.481, 9.659, 23.267], [8.332, 0.913, 23.695], [5.483, 6.16, 21.686], [2.761, 6.162, 21.882], [1.645, 4.413, 22.173], [5.03, 5.581, 16.645], [1.634, 3.052, 14.921], [5.84, 2.592, 19.37], [9.478, 6.158, 23.269], [5.523, 4.415, 23.646], [0.866, 9.754, 18.525], [1.375, 6.146, 17.592], [0.272, 7.914, 23.635], [6.411, 4.519, 20.078], [9.309, 8.373, 19.758], [1.645, 7.913, 22.166], [5.61, 9.411, 16.023], [8.331, 4.413, 23.697], [6.495, 0.819, 20.093], [0.272, 4.408, 23.643], [6.513, 6.322, 18.108], [4.092, 7.096, 15.912], [2.094, 6.125, 19.388], [0.076, 2.686, 19.491], [6.076, 1.417, 17.376], [6.894, 7.907, 22.167], [3.314, 4.313, 16.855], [2.758, 2.664, 21.886], [2.853, 1.33, 16.768], [3.454, 0.718, 12.033], [6.96, 9.464, 18.43], [0.234, 2.655, 21.687], [1.421, 4.648, 16.328], [8.013, 6.158, 21.875], [4.218, 9.665, 19.206], [5.479, 2.67, 21.686], [6.895, 0.912, 22.168], [2.758, 9.663, 21.874], [2.763, 0.278, 18.554], [5.521, 0.914, 23.634], [7.142, 10.39, 16.627], [0.504, 9.158, 16.567], [8.332, 7.905, 23.695], [5.923, 3.842, 17.638], [8.008, 2.664, 21.881], [3.082, 7.916, 23.692], [1.642, 1.157, 19.982], [4.229, 2.664, 23.272], [1.364, 4.331, 20.009], [1.643, 0.912, 22.168], [9.513, 0.906, 19.712], [3.082, 0.911, 23.693], [6.424, 7.821, 20.09], [0.231, 9.664, 21.682], [5.523, 7.913, 23.638], [4.488, 2.494, 16.606], [0.705, 3.518, 13.083], [3.081, 4.416, 23.703], [4.23, 6.163, 23.272], [8.179, 7.742, 18.302], [5.481, 9.658, 21.679], [3.695, 9.524, 14.174], [5.026, 3.995, 15.157], [9.113, 6.121, 17.665], [0.238, 6.158, 21.689], [0.78, 2.977, 17.436], [0.272, 0.907, 23.641], [8.005, 9.66, 21.885], [9.756, 2.373, 13.714], [4.772, 1.667, 14.535], [9.978, 4.738, 12.143], [5.826, 9.656, 19.779], [5.675, 6.131, 19.755], [7.278, 5.049, 12.737], [4.526, 0.291, 13.298], [1.279, 1.814, 16.101], [7.333, 6.211, 14.063], [10.228, 9.842, 19.888], [6.472, 8.703, 11.176], [0.694, 7.76, 15.259], [5.428, 7.602, 12.041], [4.112, 6.012, 18.976], [8.824, 3.455, 18.873], [8.896, 8.993, 16.895], [8.28, 1.014, 15.508], [3.964, 8.842, 15.716], [8.869, 3.604, 15.884], [6.869, 5.708, 15.688], [0.451, 0.373, 15.774], [4.062, 2.136, 18.823], [1.709, 7.837, 20.125]]}, "structure_after_r2SCAN": {"cell_angstrom": [10.5, 10.5, 29.0], "elements": "Si O Si O O Si Si O Si O O O O Si O Si O O O O Si O Si O O Si Si Si O O O O Si O O Si O O O Si O O O Si O Si O O O O O O O Si Si O O O O O O O Si Si Si O Si O O Si O O Hf Hf Hf Hf Hf O O O Hf Hf O Hf Hf O O O O O O Hf O O O O O O Hf Hf O Hf O O O O O O Hf O O O Hf O Hf O Hf Hf O O O O O Hf O Hf O O O O O Hf Hf O Hf Hf O O O O O O O O O O O Ge Ge O Al Al Ge Ge O O Ge O O O O Ge O O O O O", "tags": "11110010100100000000010111100001010100101010001010110011000111111111001122212222211122112112121211111212111212122212112122121212122112212111212211111111111111111111111", "positions_angstrom": [[7.353, 4.84, 9.089], [5.32, 5.97, 11.387], [2.699, 1.552, 10.864], [1.917, 2.833, 11.556], [0.617, 8.298, 5.789], [5.634, 7.336, 8.47], [5.738, 2.975, 13.889], [6.863, 6.361, 8.919], [7.296, 10.034, 11.683], [8.092, 10.269, 7.865], [0.619, 5.64, 5.925], [4.715, 7.936, 9.61], [3.835, 1.949, 5.299], [0.667, 4.243, 6.755], [4.625, 6.351, 7.644], [8.202, 0.136, 6.271], [4.425, 3.103, 7.54], [7.179, 9.641, 5.459], [0.771, 4.534, 8.353], [8.822, 2.155, 8.499], [4.677, 1.736, 8.379], [6.481, 4.024, 10.197], [8.435, 2.931, 7.133], [2.277, 8.732, 9.818], [6.273, 7.465, 13.567], [0.208, 6.92, 13.982], [6.11, 4.613, 11.652], [1.352, 7.004, 6.385], [7.817, 1.752, 6.148], [5.42, 7.312, 5.297], [9.778, 3.491, 6.433], [10.296, 9.171, 10.335], [3.579, 0.453, 5.942], [7.308, 2.73, 13.903], [2.006, 3.444, 6.322], [3.295, 7.614, 10.314], [9.753, 10.49, 5.79], [1.272, 7.04, 8.018], [1.006, 5.465, 14.243], [5.799, 8.831, 5.864], [3.732, 7.88, 11.881], [2.869, 7.014, 5.836], [5.256, 3.474, 12.44], [7.788, 0.97, 8.914], [6.238, 1.427, 8.703], [0.658, 9.84, 6.287], [8.809, 4.893, 9.756], [2.009, 0.063, 5.732], [0.397, 6.28, 10.286], [0.725, 9.852, 7.896], [7.835, 0.468, 10.451], [6.254, 0.22, 12.69], [3.978, 0.544, 7.52], [3.627, 3.347, 6.144], [9.689, 8.425, 11.637], [1.534, 0.688, 10.087], [5.976, 8.555, 7.457], [4.214, 4.76, 5.546], [7.401, 4.099, 7.656], [0.352, 7.811, 12.624], [8.678, 9.468, 12.382], [3.828, 1.941, 9.75], [9.552, 5.706, 10.918], [1.373, 5.876, 9.113], [8.718, 2.398, 14.621], [9.116, 6.721, 14.246], [1.073, 9.753, 9.498], [8.778, 7.088, 11.313], [4.566, 9.791, 5.381], [4.319, 6.324, 6.041], [2.872, 9.288, 16.78], [2.812, 6.103, 9.866], [7.159, 4.49, 22.016], [9.746, 2.737, 23.115], [4.496, 9.739, 23.108], [8.238, 4.571, 17.236], [9.749, 9.737, 23.112], [8.6, 0.99, 23.54], [5.75, 6.238, 21.532], [3.028, 6.239, 21.727], [1.912, 4.49, 22.019], [5.242, 5.611, 16.528], [1.825, 3.128, 14.79], [6.112, 2.649, 19.22], [9.746, 6.236, 23.114], [5.79, 4.493, 23.491], [1.077, 9.834, 18.356], [1.612, 6.218, 17.471], [0.54, 7.992, 23.481], [6.681, 4.596, 19.931], [9.561, 8.438, 19.605], [1.913, 7.99, 22.011], [5.779, 9.403, 15.938], [8.598, 4.49, 23.543], [6.767, 0.879, 19.946], [0.539, 4.485, 23.489], [6.74, 6.39, 17.959], [4.245, 7.088, 15.792], [2.333, 6.207, 19.257], [0.315, 2.761, 19.334], [6.333, 1.455, 17.22], [7.162, 7.985, 22.013], [3.54, 4.347, 16.743], [3.026, 2.742, 21.731], [3.04, 1.402, 16.674], [3.444, 0.78, 12.044], [7.237, 9.533, 18.287], [0.501, 2.732, 21.533], [1.668, 4.738, 16.189], [8.28, 6.236, 21.721], [4.488, 9.719, 19.058], [5.747, 2.748, 21.532], [7.163, 0.99, 22.013], [3.025, 9.741, 21.72], [3.001, 0.296, 18.411], [5.789, 0.991, 23.48], [7.34, 10.393, 16.46], [0.713, 9.248, 16.397], [8.6, 7.983, 23.54], [6.152, 3.891, 17.515], [8.275, 2.742, 21.726], [3.349, 7.994, 23.538], [1.889, 1.207, 19.837], [4.496, 2.741, 23.117], [1.609, 4.401, 19.868], [1.91, 0.99, 22.013], [9.757, 0.98, 19.588], [3.349, 0.988, 23.539], [6.696, 7.887, 19.941], [0.498, 9.741, 21.527], [5.79, 7.99, 23.484], [4.706, 2.523, 16.506], [0.821, 3.585, 12.993], [3.349, 4.493, 23.548], [4.498, 6.24, 23.117], [8.439, 7.781, 18.152], [5.748, 9.736, 21.524], [3.817, 9.514, 14.088], [5.257, 4.003, 15.06], [9.342, 6.142, 17.514], [0.505, 6.235, 21.534], [0.988, 3.066, 17.296], [0.54, 0.985, 23.487], [8.272, 9.737, 21.731], [9.923, 2.362, 13.557], [4.906, 1.673, 14.477], [10.027, 4.791, 12.136], [6.096, 9.723, 19.622], [5.933, 6.201, 19.605], [7.352, 5.036, 12.648], [4.578, 0.32, 13.232], [1.487, 1.894, 15.97], [7.487, 6.241, 13.926], [10.474, 9.914, 19.739], [6.517, 8.712, 11.11], [0.874, 7.807, 15.134], [5.48, 7.61, 11.982], [4.348, 6.07, 18.87], [9.046, 3.49, 18.714], [9.128, 9.018, 16.742], [8.497, 0.991, 15.349], [4.146, 8.831, 15.609], [9.02, 3.586, 15.72], [7.066, 5.733, 15.564], [0.672, 0.456, 15.61], [4.339, 2.157, 18.7], [1.973, 7.938, 19.976]]}, "run_times": ["melt and quench of 2 cells with the learned potential PET-MAD, 64 runs (167 atoms): 1,915 to 5,042 s each on 4 vCPUs (AMD EPYC, Intel Xeon).", "r²SCAN relaxation, 128 runs (167 atoms): 102 to 1,306 s each on 16 vCPUs (AMD EPYC, Intel Xeon).", "HSE06 single point, 4 runs (167 atoms): 376 to 426 s each on 16 vCPUs (AMD EPYC)."]}